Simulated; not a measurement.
{"formula": "KZnB3O6", "space_group": "P-1", "property": "infrared spectrum", "method": {"name": "r²SCAN, from the harmonic vibrations at Γ and the Born charges", "program": "dft", "known_error": "In our tests of r²SCAN on 200 measured infrared and Raman lines of 41 crystals, half of the frequencies were within 1.6% and nine in ten within 7%, soft ones worst, but no intensity was compared with a measurement."}, "notes": ["By symmetry, the optical modes are 33Ag, seen in Raman spectra alone; and 30Au, seen in infrared spectra alone.", "Only a few kinds of bond are examined in naming a mode's motion, so it may also stretch others.", "The lines are at their harmonic, transverse frequencies. Stability away from Γ wasn't calculated. Intensities are areas, averaged over directions and for a mole of the formula as it's written. A relative one has the largest as 100, and is null where symmetry forbids the line. Only the main shares of the kinetic energy are given.", "The remaining notes are on the crystal's structure and ground state.", "The gap in r²SCAN is typically 20 to 30% too narrow, by our tests."], "structure": {"cell": {"a": 6.737, "b": 6.927, "c": 7.058, "alpha": 63.16, "beta": 72.05, "gamma": 68.97}, "sites": [["K", "2i", 0.2413, 0.2049, 0.4212], ["Zn", "2i", 0.1733, 0.8522, 0.1284], ["B", "2i", 0.2033, 0.3165, 0.8331], ["B", "2i", 0.2555, 0.6805, 0.5662], ["B", "2i", 0.4039, 0.5055, 0.9057], ["O", "2i", 0.1292, 0.1389, 0.8815], ["O", "2i", 0.1761, 0.4931, 0.6342], ["O", "2i", 0.2198, 0.8513, 0.3798], ["O", "2i", 0.3032, 0.3276, 0.9675], ["O", "2i", 0.3585, 0.5832, 0.0841], ["O", "2i", 0.3617, 0.6862, 0.7013]], "relaxed_in": "r²SCAN", "starting_structure": "a measured one from the Crystallography Open Database"}, "values": {"infrared_active_lines": 30, "strongest_line_cm-1": 1230, "its_intensity_km_per_mol": 1698, "total_intensity_km_per_mol": 8205, "highest_polar_longitudinal_frequency_cm-1": 1531, "lines": [{"frequency_cm-1": 68, "symmetry": "Ag", "relative_intensity": null, "raman_active": true, "kinetic_energy": "O 50%, Zn 23%, K 16%"}, {"frequency_cm-1": 86, "symmetry": "Ag", "relative_intensity": null, "raman_active": true, "kinetic_energy": "O 37%, Zn 27%, K 26%"}, {"frequency_cm-1": 98, "symmetry": "Au", "relative_intensity": 0, "raman_active": false, "kinetic_energy": "K 67%, Zn 17%"}, {"frequency_cm-1": 112, "symmetry": "Ag", "relative_intensity": null, "raman_active": true, "kinetic_energy": "K 43%, Zn 28%, O 28%"}, {"frequency_cm-1": 119, "symmetry": "Au", "relative_intensity": 2, "raman_active": false, "kinetic_energy": "O 67%, K 23%", "motion": "bends B₆O₁₂ groups"}, {"frequency_cm-1": 122, "symmetry": "Ag", "relative_intensity": null, "raman_active": true, "kinetic_energy": "O 66%, K 27%", "motion": "bends B₆O₁₂ groups"}, {"frequency_cm-1": 129, "symmetry": "Ag", "relative_intensity": null, "raman_active": true, "kinetic_energy": "K 68%, O 24%"}, {"frequency_cm-1": 137, "symmetry": "Au", "relative_intensity": 2, "raman_active": false, "kinetic_energy": "K 58%, O 27%"}, {"frequency_cm-1": 141, "symmetry": "Ag", "relative_intensity": null, "raman_active": true, "kinetic_energy": "O 50%, K 36%"}, {"frequency_cm-1": 148, "symmetry": "Au", "relative_intensity": 1, "raman_active": false, "kinetic_energy": "K 34%, O 32%, Zn 29%"}, {"frequency_cm-1": 151, "symmetry": "Ag", "relative_intensity": null, "raman_active": true, "kinetic_energy": "K 62%, O 24%"}, {"frequency_cm-1": 156, "symmetry": "Au", "relative_intensity": 1, "raman_active": false, "kinetic_energy": "O 68%", "motion": "bends B₆O₁₂ groups"}, {"frequency_cm-1": 167, "symmetry": "Ag", "relative_intensity": null, "raman_active": true, "kinetic_energy": "O 57%, Zn 36%"}, {"frequency_cm-1": 168, "symmetry": "Au", "relative_intensity": 3, "raman_active": false, "kinetic_energy": "K 48%, O 42%"}, {"frequency_cm-1": 184, "symmetry": "Ag", "relative_intensity": null, "raman_active": true, "kinetic_energy": "O 48%, Zn 40%"}, {"frequency_cm-1": 198, "symmetry": "Ag", "relative_intensity": null, "raman_active": true, "kinetic_energy": "O 48%, Zn 28%"}, {"frequency_cm-1": 214, "symmetry": "Ag", "relative_intensity": null, "raman_active": true, "kinetic_energy": "O 86%", "motion": "bends B₆O₁₂ groups"}, {"frequency_cm-1": 215, "symmetry": "Au", "relative_intensity": 4, "raman_active": false, "kinetic_energy": "O 56%, Zn 36%"}, {"frequency_cm-1": 230, "symmetry": "Au", "relative_intensity": 7, "raman_active": false, "kinetic_energy": "O 45%, Zn 44%"}, {"frequency_cm-1": 245, "symmetry": "Au", "relative_intensity": 2, "raman_active": false, "kinetic_energy": "O 75%, Zn 16%", "motion": "bends B₆O₁₂ groups"}, {"frequency_cm-1": 253, "symmetry": "Ag", "relative_intensity": null, "raman_active": true, "kinetic_energy": "Zn 64%, O 30%"}, {"frequency_cm-1": 261, "symmetry": "Au", "relative_intensity": 3, "raman_active": false, "kinetic_energy": "O 67%, Zn 23%", "motion": "bends B₆O₁₂ groups"}, {"frequency_cm-1": 293, "symmetry": "Au", "relative_intensity": 2, "raman_active": false, "kinetic_energy": "O 86%", "motion": "bends B₆O₁₂ groups"}, {"frequency_cm-1": 299, "symmetry": "Ag", "relative_intensity": null, "raman_active": true, "kinetic_energy": "O 78%, B 18%", "motion": "bends B₆O₁₂ groups"}, {"frequency_cm-1": 377, "symmetry": "Ag", "relative_intensity": null, "raman_active": true, "kinetic_energy": "O 77%, B 16%", "motion": "bends B₆O₁₂ groups"}, {"frequency_cm-1": 432, "symmetry": "Ag", "relative_intensity": null, "raman_active": true, "kinetic_energy": "O 96%", "motion": "bends B₆O₁₂ groups"}, {"frequency_cm-1": 444, "symmetry": "Au", "relative_intensity": 2, "raman_active": false, "kinetic_energy": "O 86%", "motion": "bends B₆O₁₂ groups"}, {"frequency_cm-1": 455, "symmetry": "Au", "relative_intensity": 1, "raman_active": false, "kinetic_energy": "O 92%", "motion": "bends B₆O₁₂ groups"}, {"frequency_cm-1": 462, "symmetry": "Ag", "relative_intensity": null, "raman_active": true, "kinetic_energy": "O 90%", "motion": "bends B₆O₁₂ groups"}, {"frequency_cm-1": 473, "symmetry": "Au", "relative_intensity": 3, "raman_active": false, "kinetic_energy": "O 82%, B 17%", "motion": "bends B₆O₁₂ groups"}, {"frequency_cm-1": 518, "symmetry": "Au", "relative_intensity": 6, "raman_active": false, "kinetic_energy": "O 82%", "motion": "bends B₆O₁₂ groups"}, {"frequency_cm-1": 533, "symmetry": "Ag", "relative_intensity": null, "raman_active": true, "kinetic_energy": "O 74%, B 19%", "motion": "bends B₆O₁₂ groups"}, {"frequency_cm-1": 545, "symmetry": "Au", "relative_intensity": 3, "raman_active": false, "kinetic_energy": "O 78%, B 15%", "motion": "bends B₆O₁₂ groups"}, {"frequency_cm-1": 587, "symmetry": "Ag", "relative_intensity": null, "raman_active": true, "kinetic_energy": "O 73%, B 25%", "motion": "bends B₆O₁₂ groups"}, {"frequency_cm-1": 617, "symmetry": "Ag", "relative_intensity": null, "raman_active": true, "kinetic_energy": "O 89%", "motion": "bends B₆O₁₂ groups"}, {"frequency_cm-1": 625, "symmetry": "Ag", "relative_intensity": null, "raman_active": true, "kinetic_energy": "O 71%, B 27%", "motion": "bends B₆O₁₂ groups"}, {"frequency_cm-1": 629, "symmetry": "Au", "relative_intensity": 0, "raman_active": false, "kinetic_energy": "O 77%, B 22%", "motion": "bends B₆O₁₂ groups"}, {"frequency_cm-1": 674, "symmetry": "Ag", "relative_intensity": null, "raman_active": true, "kinetic_energy": "B 83%, O 17%", "motion": "stretches B–O antisymmetrically"}, {"frequency_cm-1": 674, "symmetry": "Au", "relative_intensity": 1, "raman_active": false, "kinetic_energy": "O 72%, B 28%", "motion": "bends B₆O₁₂ groups"}, {"frequency_cm-1": 687, "symmetry": "Au", "relative_intensity": 0, "raman_active": false, "kinetic_energy": "B 83%, O 17%", "motion": "bends B₆O₁₂ groups"}, {"frequency_cm-1": 692, "symmetry": "Ag", "relative_intensity": null, "raman_active": true, "kinetic_energy": "B 84%, O 16%", "motion": "bends B₆O₁₂ groups"}, {"frequency_cm-1": 709, "symmetry": "Au", "relative_intensity": 11, "raman_active": false, "kinetic_energy": "B 71%, O 29%", "motion": "bends B₆O₁₂ groups"}, {"frequency_cm-1": 741, "symmetry": "Ag", "relative_intensity": null, "raman_active": true, "kinetic_energy": "B 70%, O 30%", "motion": "bends B₆O₁₂ groups"}, {"frequency_cm-1": 761, "symmetry": "Au", "relative_intensity": 3, "raman_active": false, "kinetic_energy": "O 97%"}, {"frequency_cm-1": 767, "symmetry": "Ag", "relative_intensity": null, "raman_active": true, "kinetic_energy": "O 96%", "motion": "bends B₆O₁₂ groups"}, {"frequency_cm-1": 853, "symmetry": "Ag", "relative_intensity": null, "raman_active": true, "kinetic_energy": "O 79%, B 20%", "motion": "stretches B–O"}, {"frequency_cm-1": 865, "symmetry": "Au", "relative_intensity": 68, "raman_active": false, "kinetic_energy": "O 58%, B 42%", "motion": "stretches B–O"}, {"frequency_cm-1": 932, "symmetry": "Ag", "relative_intensity": null, "raman_active": true, "kinetic_energy": "O 91%", "motion": "stretches B–O"}, {"frequency_cm-1": 956, "symmetry": "Ag", "relative_intensity": null, "raman_active": true, "kinetic_energy": "O 62%, B 38%", "motion": "stretches B–O"}, {"frequency_cm-1": 977, "symmetry": "Au", "relative_intensity": 17, "raman_active": false, "kinetic_energy": "O 65%, B 34%", "motion": "stretches B–O"}, {"frequency_cm-1": 990, "symmetry": "Au", "relative_intensity": 29, "raman_active": false, "kinetic_energy": "O 58%, B 42%", "motion": "stretches B–O"}, {"frequency_cm-1": 1017, "symmetry": "Au", "relative_intensity": 42, "raman_active": false, "kinetic_energy": "B 70%, O 29%", "motion": "stretches B–O"}, {"frequency_cm-1": 1089, "symmetry": "Ag", "relative_intensity": null, "raman_active": true, "kinetic_energy": "O 71%, B 29%", "motion": "stretches B–O antisymmetrically"}, {"frequency_cm-1": 1099, "symmetry": "Au", "relative_intensity": 6, "raman_active": false, "kinetic_energy": "O 61%, B 39%", "motion": "stretches B–O antisymmetrically"}, {"frequency_cm-1": 1139, "symmetry": "Ag", "relative_intensity": null, "raman_active": true, "kinetic_energy": "B 82%, O 18%", "motion": "stretches B–O"}, {"frequency_cm-1": 1223, "symmetry": "Ag", "relative_intensity": null, "raman_active": true, "kinetic_energy": "B 63%, O 36%", "motion": "stretches B–O antisymmetrically"}, {"frequency_cm-1": 1230, "symmetry": "Au", "relative_intensity": 100, "raman_active": false, "kinetic_energy": "B 64%, O 36%", "motion": "stretches B–O antisymmetrically"}, {"frequency_cm-1": 1315, "symmetry": "Au", "relative_intensity": 45, "raman_active": false, "kinetic_energy": "B 71%, O 29%", "motion": "stretches B–O"}, {"frequency_cm-1": 1331, "symmetry": "Ag", "relative_intensity": null, "raman_active": true, "kinetic_energy": "B 67%, O 33%", "motion": "stretches B–O"}, {"frequency_cm-1": 1382, "symmetry": "Au", "relative_intensity": 60, "raman_active": false, "kinetic_energy": "B 74%, O 26%", "motion": "stretches B–O"}, {"frequency_cm-1": 1393, "symmetry": "Ag", "relative_intensity": null, "raman_active": true, "kinetic_energy": "B 72%, O 28%", "motion": "stretches B–O"}, {"frequency_cm-1": 1457, "symmetry": "Au", "relative_intensity": 57, "raman_active": false, "kinetic_energy": "B 74%, O 26%", "motion": "stretches B–O"}, {"frequency_cm-1": 1471, "symmetry": "Ag", "relative_intensity": null, "raman_active": true, "kinetic_energy": "B 74%, O 26%", "motion": "stretches B–O"}]}, "ground_state": {"method": "r²SCAN", "program": "dft", "energy_above_hull_meV_per_atom": 6, "magnetic_order": "none"}, "notes_on_the_results": {"notes": ["The Born charges, as means over directions and each element's atoms, are 1.19 for K, 2.05 for Zn, 2.14 for B and −1.61 for O. A line's dipole needn't follow from the mean Born charges, since their principal values run from 0.65 to 3.25 for B and from −2.71 to −0.62 for O."]}, "run_times": {"this_property": ["r²SCAN DFPT Γ-point phonons, permittivity and Born charges with their ground state (22 atoms, 48 k-points, further k-points of its own for the field's response): 53 s on 16 vCPUs (AMD EPYC)."]}}